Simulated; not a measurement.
{"formula": "MoNiRhPt", "space_group": "I-4m2", "property": "Bader charges", "method": {"name": "r²SCAN, with Bader's analysis of the density", "program": "our DFT code", "known_error": "In our tests on over 100 crystals, our DFT code's and VASP's mean charges of an element differed by 0.01 e in the median, and by about 0.3 e at most, in perchlorates, where our DFT code's match a calculation with all the electrons."}, "notes": ["A Bader charge is not an oxidation state: in a salt it's usually smaller, and in an alloy it also counts how the atoms share the space.", "Our own script averages the atoms' charges, and gives any maximum of the density on a bond between two like atoms of a non-metal or metalloid to those atoms.", "Electrons between the atoms, as in an electride, count as an atom's unless the density has a maximum there.", "The values leave out spin–orbit coupling."], "values": {"mean_charges_e": {"Mo": 1.08, "Ni": 0.03, "Rh": -0.33, "Pt": -0.78}, "mean_basin_volumes_Å3": {"Mo": 12.6, "Ni": 10.8, "Rh": 14.5, "Pt": 16.8}}, "structure": {"cell": {"a": 3.805, "c": 7.557}, "sites": [["Mo", "2a", 0, 0, 0], ["Ni", "2b", 0, 0, 0.5], ["Rh", "2c", 0, 0.5, 0.25], ["Pt", "2d", 0, 0.5, 0.75]], "relaxed_in": "r²SCAN", "starting_structure": "a calculated one from the Alexandria database"}, "ground_state": {"method": "r²SCAN", "program": "our DFT code", "energy_above_hull_meV_per_atom": 14, "magnetic_order": "none"}, "run_times": {"this_property": ["Our DFT code, r²SCAN single point with Bader charges (4 atoms, 3,888 k-points): 36 s on 4 vCPUs (AMD EPYC)."]}}